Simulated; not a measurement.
{"formula": "Ca2NiPd3Sb4", "space_group": "P-4m2", "property": "optical response and colour of a metal", "method": {"name": "r²SCAN", "program": "dft", "known_error": "In our tests on 21 metals, its reflectance near 633 nm missed the measured one by 4 percentage points in the median, but by 19 to 28 in copper, TiN and AuAl₂, and in an earlier test by 38 in VN."}, "notes": ["The spectrum is that of independent particles, without local fields or spin–orbit coupling. The free electrons' damping isn't calculated, but taken as 0.1 eV. The transitions between bands are smeared by 0.1 eV, and their lifetimes, which would smooth peaks and dips, are left out.", "A reflectance is a flat surface's at normal incidence, and the colour is that of its mirror reflection in daylight. They and ε are means over polarisations. The film is free-standing and has that mean ε, and the sunlight is AM1.5G. The sphere is far smaller than the wavelength, and a value for a range is a mean over photon energy.", "The lowest plasmon is taken as the first energy at which ε₁ rises through zero with an ε₂ under 2, or under 5 if that zero is sharp. The strongest peak of energy loss can lie far higher. Over 8 eV ε₁ often grazes zero, so the plasmon can be many eV wide, and another zero could have counted. Its energy hasn't been tested against measurement."], "structure": {"cell": {"a": 4.501, "c": 10.881}, "sites": [["Ca", "2g", 0, 0.5, 0.2311], ["Ni", "1a", 0, 0, 0], ["Pd", "1b", 0.5, 0.5, 0], ["Pd", "2g", 0, 0.5, 0.6375], ["Sb", "1c", 0.5, 0.5, 0.5], ["Sb", "1d", 0, 0, 0.5], ["Sb", "2g", 0, 0.5, 0.8766]], "relaxed_in": "r²SCAN", "starting_structure": "a calculated one from the Alexandria database"}, "values": {"unscreened_plasma_energy_of_free_electrons_eV": 4.09, "least_unscreened_plasma_energy_over_polarisations_eV": 3.4, "polarisation_of_plasmon_and_onset": "across c", "lowest_plasmon_eV": 13.71, "interband_onset_eV": null, "reflectance_percent": {"450 nm": 37, "550 nm": 38, "633 nm": 55, "650 nm": 57}, "permittivity_at_633_nm": {"ε1": -4.4, "ε2": 7.8}, "interband_ε2": {"0.5 eV": 98, "0.75 eV": 41, "1 eV": 29, "1.25 eV": 18, "1.5 eV": 12, "2 eV": 7.3, "3 eV": 8.1, "5 eV": 8.1}, "plasmonic_quality_−ε1/ε2_at_633_nm": 0.57, "colour_CIELAB": {"L*": 70, "a*": 12, "b*": 6, "C*": 13}, "sunlight_absorbed_by_an_opaque_piece_percent": 40, "daylight_through_a_10_nm_film_percent": 50, "width_of_hyperbolic_range_eV": 0.0, "absorption_of_a_small_sphere_in_water_um2_per_um3": {"400 to 700 nm": 27, "700 to 1350 nm": 6.8}, "mean_interband_ε2_from_800_to_2500_nm": 34}, "ground_state": {"method": "r²SCAN", "program": "dft", "energy_above_hull_meV_per_atom": 72, "magnetic_order": "none"}, "notes_on_the_results": {"notes": ["The free electrons' plasma energy is 4.09 eV (4.4 across c and 3.4 along c). The plasmon is given for light polarised across c, where the crystal conducts best. That polarisation's ε₁ first rises through zero at 2.29 eV, but with an ε₂ of 6.6 that is too damped to count as a plasmon. The lowest zero that is sharp, or has little loss, is the plasmon at 13.71 eV.", "Up to 8 eV, the mean ε₂ of the transitions between bands has a local peak of 8.8 at 4.8 eV. For light polarised across c, the ε₂ of the transitions between bands is already over 1 at 0.3 eV, the lowest energy that is looked at, so no onset is given. A clear window, in which it stays under 1 just above the plasmon, is looked for only where the plasmon lies under 5 eV.", "At 633 nm, by axis, ε is −5.7 + 7.1i across c and −1.8 + 9.2i along c. Depending on the polarisation, it reflects 59% across c and 46% along c, a contrast of 14 points by the unrounded values.", "Between 0.5 and 5 eV, a small sphere of it in water absorbs with its most prominent peak at 2.13 eV, where its cross-section for each volume is 33 μm² per μm³ and ε is −2.6 + 6.1i for the polarisation that absorbs most. By 5 eV that cross-section has risen further, to 58. The sphere's plasmon needs ε₁ near −3.5 and a small ε₂.", "From 6.17 eV to 6.88 eV, ε₁ is negative for one polarisation and positive for another. But to count as hyperbolic it has to be larger in size than ε₂ in both, and no such range is 0.05 eV wide. Within that stretch it comes nearest at 6.60 eV, where ε is −0.91 + 6.0i across c and 0.83 + 5.5i along c."]}, "run_times": {"this_property": ["r²SCAN single point with independent-particle optics (10 atoms, 256 k-points, 128-point k-mesh for the optics, 171 bands, k·p interpolation between the k-points): 3.4 min on 4 vCPUs (Intel Xeon)."]}}